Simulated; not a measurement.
{"formula": "BiAl2Se4", "space_group": "P4/nnc", "property": "point defect", "of": {"defect": "Se vacancy"}, "method": {"name": "HSE06 supercell at one k-point, with the atoms held where r²SCAN+rVV10 left them after a search in PBEsol, and corrected for its size", "program": "VASP 6.6.1, with our DFT code for the band gap and the permittivities, and pydefect 0.10.1 for the correction", "known_error": "Seven anion vacancies' levels were 0.5 eV from measured ones on average."}, "notes": ["Charges from +2 to −4 were calculated, in a supercell of 56 atoms whose images lie 11.0 Å apart. There, at one mean-value k-point, away from Γ, VASP relaxed 27 defect structures with PBEsol, and then, with r²SCAN+rVV10, the best at each charge that the defect held. A relaxation stops, often at its first step in the second functional, once it is predicted to gain under 4 meV more in the first or 8 meV in the second, and that gain is counted. One that runs out of steps may have up to 50 meV left. The size correction (after Kumagai and Oba) uses a static permittivity of 8.7 to 17.3 by axis.", "In such a compound of Bi, HSE06's gap may be too wide as well as too narrow, and the levels' depths err with it.", "The remaining notes are on the crystal's structure and ground state.", "Without spin–orbit coupling, the gap in r²SCAN+rVV10 of a compound of Pb, Bi or Po can be far wider than the real one, as it is in PbTe and Bi₂Te₃.", "With spin–orbit coupling a gap in r²SCAN+rVV10 is usually too narrow, so it needn't be nearer the real one than the gap without."], "caution": "Some of these results are doubtful; see the notes after them.", "structure": {"origin_choice": 2, "cell": {"a": 7.793, "c": 12.445}, "sites": [["Bi", "4e", 0.25, 0.25, 0.1235], ["Al", "4c", 0.25, 0.75, 0.75], ["Al", "4d", 0.25, 0.75, 0], ["Se", "16k", 0.0785, 0.5893, 0.1253]], "relaxed_in": "r²SCAN+rVV10", "starting_structure": "a calculated one from the Materials Project"}, "values": {"host_band_gap_eV": 3.02, "stable_charges": [2, 0, -2, -3], "transition_levels": [{"charges": "+2/0", "above_valence_band_eV": 1.54, "below_conduction_band_eV": 1.48}, {"charges": "0/-2", "above_valence_band_eV": 1.75, "below_conduction_band_eV": 1.27}, {"charges": "-2/-3", "above_valence_band_eV": 2.5, "below_conduction_band_eV": 0.52}]}, "ground_state": {"method": "r²SCAN+rVV10", "program": "our DFT code", "energy_above_hull_meV_per_atom": 0, "magnetic_order": "none"}, "notes_on_the_results": {"notes": ["VASP then ran HSE06 on six of the defect's structures and on the perfect cell, with the atoms held. Those are the states that were stable in r²SCAN or might become so, and the hybrid hasn't tested any other charge. The valence-band top is the perfect cell's highest level, moved by r²SCAN's step from its k-point to the true top, and the gap of 3.0 eV is HSE06's by our DFT code. These values leave out spin–orbit coupling, which narrows the ground state's gap by 0.87 eV.", "As the Fermi level rises through the gap, the defect's charge goes from +2 to 0, then −2, then −3. (+2/0) lies 1.54 eV above the valence-band top and 1.48 eV below the conduction-band bottom. It takes more than one electron at once (negative U), and there the charge +1 lies 0.42 eV higher. (0/−2) lies 1.75 eV above the valence-band top and 1.27 eV below the conduction-band bottom. It takes more than one electron at once (negative U), and there the charge −1 lies 0.38 eV higher. (−2/−3) lies 2.50 eV above the valence-band top and 0.52 eV below the conduction-band bottom.", "Counting from the valence-band top, the study from r²SCAN+rVV10's energies, in the same gap, has (+2/0) at 1.39 eV; (0/−2) at 1.77 eV; (−2/−3) at 2.43 eV.", "At a charge of 0, its 2 nearest Al (at first 2.40 Å away) move about 0.05 Å inwards. At a charge of −2, one Bi atom nearby moves 3.2 Å, into the empty site, and then has 2 Al at 2.68 Å and 1 Bi at 3.00 Å, while one other Bi atom moves 1.9 Å towards the site. At a charge of +2, one Al atom nearby moves 1.3 Å away from the site, and then has 4 Se at 2.33 to 2.63 Å, while one other Al atom moves 1.2 Å away from the site. At a charge of −3, with one unpaired electron and 87% of the atoms' spin on one Bi, one Bi atom nearby moves 3.3 Å, into the empty site, and then has 2 Al at 2.69 Å and 1 Bi at 3.04 Å, while one other Bi atom moves 2.9 Å.", "At a charge of −2 and −3 it has in effect become Bi on Se's site beside a vacancy of Bi. No barrier to that change was calculated, so a plain vacancy may persist, with other levels. Only the nearest neighbours are listed, so longer bonds may be left out.", "The remaining notes are on the crystal's structure and ground state.", "The ground state's band edges weren't searched for again with spin–orbit coupling, so its gap with that may be too wide."]}, "run_times": {"this_property": ["Our DFT code, r²SCAN single point (28 atoms, 18 k-points): 23 s on 4 vCPUs (AMD EPYC).", "Our DFT code, r²SCAN single point (28 atoms, 75 k-points): 14 s on 16 vCPUs (AMD EPYC).", "Our DFT code, r²SCAN single point with band energies, 6 runs (28 atoms, 18 k-points): from 11 s (bands at 8 k-points) to 19 s (bands at 30 k-points) on 16 vCPUs (AMD EPYC), summing to 1.7 min.", "Our DFT code, r²SCAN single point with band energies (28 atoms, 32 k-points, bands at 4 k-points): 33 s on 4 vCPUs (AMD EPYC).", "Our DFT code, HSE06 single point with band energies (28 atoms, 18 k-points, bands at 5 k-points): 3.6 min on 32 vCPUs (AMD EPYC).", "Our DFT code, r²SCAN DFPT Γ-point phonons, permittivity and Born charges with their ground state (28 atoms, 36 k-points, further k-points of its own for the field's response): 2.7 min on 16 vCPUs (AMD EPYC).", "pydefect, finite-size charge corrections, 32 runs: 2 to 3 s each on 4 vCPUs, summing to 74 s.", "Its runs, timed or not, include those on the perfect crystal, and the semilocal search for the defect's structures."]}}